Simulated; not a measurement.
{"property": "core-level binding energies and their shifts (XPS)", "surface": "bare Rh(111)", "species": "MgCp2 (bis(cyclopentadienyl)magnesium), adsorbed whole. Its Mg is bonded to 3 Rh of the surface; 3 of its C are each bonded to 1 Rh of the surface; 1 of its C is bonded to 3 Rh of the surface; 1 of its H is bonded to 1 Rh of the surface. Within the adsorbate 3 Mg–C bonds opened.", "structure_from": "r²SCAN+rVV10 in our DFT code relaxed it, after a search with a learned potential. It's the lowest structure found in which the adsorbate stays whole, but the search also met a lower product of a reaction. In that functional it lies at -2.68 eV from the clean slab and the free adsorbate.", "series": ["Core levels after adsorption of the compounds MCp2 on bare Rh(111), changing the central atom M", "Core levels after adsorption of MgCp2 on the close-packed faces of bare metals, changing the metal"], "slab": "The slab was cut from the bulk crystal, with 4 atomic layers. The lowest 2 are held at the bulk's places. Here its cell has 64 Rh, Mg, 10 C and 10 H in all, on 0.99 nm², which makes 1.01 of the added species per nm².", "definition": "A binding energy is the energy that takes one electron out of that atom's core shell, with the other electrons relaxed and the nuclei held, as in the main line of an X-ray photoelectron spectrum (XPS). It counts from the Fermi level. For a shift from a gas, the clean face's work function is added. A shift is this line less the other, so that a positive one is a higher binding energy. Its initial-state part is the change in the depth of the shell's Kohn–Sham level without a hole, and its final-state part is the rest, which is negative where the hole is better screened. Satellites, multiplets and vibrations are left out.", "method": "Plane-wave PAW DFT in VASP 6.6.1, in r²SCAN, RPBE and PBEsol, all on that one structure, with a cutoff of 450 eV, real-space projectors, Gaussian smearing of 0.15 eV, a Γ-centred 3×3 mesh, and the Coulomb kernel cut off across the vacuum. The PAW files are Rh, Mg_GW, C and H. Each energy is the difference of two self-consistent total energies, with and without the hole (ΔSCF). The hole is spherical and has no spin, and the rest of the core is frozen. The runs have no spin. The electron goes to the Fermi level. Our own classical correction, for a charge and its mirror image with the calculated dipole, takes out the repulsion of the hole's periodic images. Charges are Bader's, from critic2, and count the hole's own. They're only a rough guide to a shift, since a hole makes its atom's basin swell, and the border between two atoms of one element moves easily. So a species' gain of Bader electrons overstates what the hole draws from the slab, most of all where its atom is bonded to the surface. A bond here is a distance within about 0.4 Å of the sum of two covalent radii.", "scale": "The calculation gives only differences, so each functional is made to match one measured line of each element, which no shift depends on: Mg 2p3/2 at 49.5 eV from the Fermi level in magnesium (as given by the X-Ray Data Booklet); C 1s at 290.84 eV in CH4 gas (as given by Wang and Chong, 2025); Rh 3d5/2 at 307.2 eV from the Fermi level in rhodium (as given by the X-Ray Data Booklet).", "known_errors": "Our lab check was on faces of metals, clean and with atoms or small molecules. r²SCAN missed 19 measured shifts of the substrate's own top atoms by 0.07 eV on average, or 20% of their mean size (RPBE by 0.06 eV and PBEsol by 0.06 eV), and by 0.1 at most, and had the right sign in 15 of the 15 of 0.2 eV or more. It missed 34 binding energies by 0.20 eV on average, or 0.05% (RPBE by 0.26 eV and PBEsol by 0.27 eV), and by 0.7 at most. In a change of those from one species or surface to another it missed by 0.29 eV, or 23% of the changes' mean size. That met our own marks. It had no case like this one, with such a species on this sort of substrate, so these values' errors may be larger. The scale of Mg is set in a metallic crystal, and carries over to other materials less well. On such scales r²SCAN's binding energies of gases were off from measurements by -0.1 to +0.1 eV for Sn, -1.2 to -0.3 eV for Ti, -1.1 to -0.3 eV for Cr, +0.3 to +0.4 eV for Fe and +0.2 to +0.9 eV for Co (at most 0.3%), and no other element was tested. A distance between such a line and another element's has that error too, and shifts between like compounds should be surer. On the molecules by which we chose the PAW files, r²SCAN's shifts differed on average from those of all-electron PySCF, whose whole core relaxes, by 0.29 eV for Mg (12%; 4 molecules; 0.07 eV in the final-state part alone) and 0.05 eV for C (1%; 10 molecules; 0.03 eV in the final-state part alone). No all-electron calculation has tested the frozen core of Rh. In tests on Al, Cu or Ru, a line moved by 0.02 eV on average and 0.07 at most with the holes twice as far apart, at the same coverage (6 holes, in PBEsol); by 0.01 eV on average and 0.02 at most with a finer k-mesh (6 holes, in PBEsol); by 0.04 eV on average and 0.14 at most with a cutoff of 600 eV and exact projectors (6 holes, in r²SCAN). At the top of a tall species the holes' distance moved one by 0.11 eV. No thicker slab of a metal was tested. No shift of a surface species from a free molecule was checked against measurements, and such a one also has the error of the face's vacuum level. The lines are for this coverage, and include the field of the species in the other cells. In three PBEsol tests outside metals, a quarter of the coverage moved a line by 0.14 to 0.37 eV, or 14 to 27% of the species' change to the vacuum level. A line also depends on its structure: bonds 0.02 Å shorter moved one molecule's Hf 4f by 0.22 eV.", "doubts_on_the_structure": ["It counts as whole, but has 4 Mg–C bonds stretched by over 18%, and so has gone part of the way to a reaction."], "substrate": {"about": "Its own lines are of a hole in a supercell of 64 atoms of the bulk crystal, at the slab's calculated lattice. The scales' crystals have lattices of their own, so even a pure metal's line can differ a little from the one that sets its scale.", "binding_energy_eV": {"Rh 3d5/2": {"r²SCAN": 307.22, "RPBE": 307.22, "PBEsol": 307.22}}, "clean_face's_work_function_eV": {"r²SCAN": 5.14, "RPBE": 4.97, "PBEsol": 5.29}, "work_function_with_the_species_in_r²SCAN_eV": 3.83}, "lines": [{"line": "Mg 2p3/2", "atom": "Mg1", "which_is": "Mg in MgCp2, bonded to 6 C, and to 3 Rh of the surface", "atoms_like_it_with_itself": 1, "bond_lengths_ang": {"C": [2.38, 2.39, 2.41, 2.44, 2.48, 2.48], "surface Rh": [2.61, 2.64, 2.73]}, "height_over_the_clean_face's_outermost_heavy_atom_ang": 2.2, "binding_energy_eV": {"r²SCAN": 49.95, "RPBE": 49.91, "PBEsol": 49.77}, "shifts": [{"from": "free MgCp2's Mg bonded to 10 C", "eV": {"r²SCAN": -1.57, "RPBE": -1.64, "PBEsol": -1.44}, "initial-state_part_in_r²SCAN_eV": 1.15, "final-state_part_in_r²SCAN_eV": -2.72}], "in_r²SCAN": {"bader_charge_without_and_with_the_hole_e": [1.58, 1.6], "species'_gain_of_bader_electrons_with_the_hole": 0.98, "correction_for_the_hole's_images_already_included_eV": -0.01}}, {"line": "C 1s", "atom": "C2", "which_is": "C in MgCp2, bonded to H and 2 C, and to 3 Rh of the surface", "atoms_like_it_with_itself": 1, "bond_lengths_ang": {"H": [1.13], "C": [1.45, 1.46], "surface Rh": [2.21, 2.51, 2.53]}, "height_over_the_clean_face's_outermost_heavy_atom_ang": 1.9, "binding_energy_eV": {"r²SCAN": 284.45, "RPBE": 284.47, "PBEsol": 284.57}, "shifts": [{"from": "free MgCp2's C bonded to H, 2 C and Mg", "eV": {"r²SCAN": -0.39, "RPBE": -0.45, "PBEsol": -0.22}, "initial-state_part_in_r²SCAN_eV": 2.57, "final-state_part_in_r²SCAN_eV": -2.96}], "in_r²SCAN": {"bader_charge_without_and_with_the_hole_e": [-0.19, -1.17], "species'_gain_of_bader_electrons_with_the_hole": 0.83, "correction_for_the_hole's_images_already_included_eV": 0.0}}, {"line": "C 1s", "atom": "C3", "which_is": "C in MgCp2, bonded to H and 2 C, and to Rh of the surface", "atoms_like_it_with_itself": 2, "bond_lengths_ang": {"H": [1.09], "C": [1.44, 1.46], "surface Rh": [2.19]}, "height_over_the_clean_face's_outermost_heavy_atom_ang": 2.3, "binding_energy_eV": {"r²SCAN": 283.95, "RPBE": 283.97, "PBEsol": 284.05}, "shifts": [{"from": "free MgCp2's C bonded to H, 2 C and Mg", "eV": {"r²SCAN": -0.88, "RPBE": -0.95, "PBEsol": -0.74}, "initial-state_part_in_r²SCAN_eV": 1.83, "final-state_part_in_r²SCAN_eV": -2.71}], "in_r²SCAN": {"bader_charge_without_and_with_the_hole_e": [-0.07, -1.18], "species'_gain_of_bader_electrons_with_the_hole": 0.81, "range_of_the_like_atoms'_initial-state_shifts_from_this_one_eV": [0.0, 0.11], "correction_for_the_hole's_images_already_included_eV": -0.01}}, {"line": "C 1s", "atom": "C4", "which_is": "C in MgCp2, bonded to H, 2 C and Mg, and to Rh of the surface", "atoms_like_it_with_itself": 1, "bond_lengths_ang": {"H": [1.1], "C": [1.44, 1.44], "Mg": [2.48], "surface Rh": [2.36]}, "height_over_the_clean_face's_outermost_heavy_atom_ang": 2.5, "binding_energy_eV": {"r²SCAN": 284.05, "RPBE": 284.05, "PBEsol": 284.1}, "shifts": [{"from": "free MgCp2's C bonded to H, 2 C and Mg", "eV": {"r²SCAN": -0.78, "RPBE": -0.87, "PBEsol": -0.69}, "initial-state_part_in_r²SCAN_eV": 1.75, "final-state_part_in_r²SCAN_eV": -2.53}], "in_r²SCAN": {"bader_charge_without_and_with_the_hole_e": [-0.2, -1.25], "species'_gain_of_bader_electrons_with_the_hole": 0.65, "correction_for_the_hole's_images_already_included_eV": -0.03}}, {"line": "C 1s", "atom": "C5", "which_is": "C in MgCp2, bonded to H, 2 C and Mg", "atoms_like_it_with_itself": 5, "bond_lengths_ang": {"H": [1.08], "C": [1.39, 1.44], "Mg": [2.38]}, "height_over_the_clean_face's_outermost_heavy_atom_ang": 4.2, "doubt": "The hole draws much of an electron from the slab, although it lies over 4 Å above the surface. That state may be weak in a spectrum, whose main line would then lie higher.", "binding_energy_eV": {"r²SCAN": 284.37, "RPBE": 284.32, "PBEsol": 284.38}, "shifts": [{"from": "free MgCp2's C bonded to H, 2 C and Mg", "eV": {"r²SCAN": -0.47, "RPBE": -0.6, "PBEsol": -0.41}, "initial-state_part_in_r²SCAN_eV": 1.69, "final-state_part_in_r²SCAN_eV": -2.16}], "in_r²SCAN": {"bader_charge_without_and_with_the_hole_e": [-0.05, -1.3], "species'_gain_of_bader_electrons_with_the_hole": 0.69, "range_of_the_like_atoms'_initial-state_shifts_from_this_one_eV": [-0.04, 0.23], "correction_for_the_hole's_images_already_included_eV": -0.06}}, {"line": "C 1s", "atom": "C6", "which_is": "C in MgCp2, bonded to H and 2 C", "atoms_like_it_with_itself": 1, "bond_lengths_ang": {"H": [1.08], "C": [1.38, 1.44]}, "height_over_the_clean_face's_outermost_heavy_atom_ang": 3.1, "binding_energy_eV": {"r²SCAN": 283.98, "RPBE": 283.93, "PBEsol": 284.02}, "shifts": [{"from": "free MgCp2's C bonded to H, 2 C and Mg", "eV": {"r²SCAN": -0.86, "RPBE": -0.99, "PBEsol": -0.78}, "initial-state_part_in_r²SCAN_eV": 2.02, "final-state_part_in_r²SCAN_eV": -2.88}], "in_r²SCAN": {"bader_charge_without_and_with_the_hole_e": [-0.11, -1.24], "species'_gain_of_bader_electrons_with_the_hole": 0.82, "correction_for_the_hole's_images_already_included_eV": -0.01}}, {"line": "Rh 3d5/2", "atom": "Rh7", "which_is": "surface Rh bonded to 9 Rh, and to C and Mg of the species", "atoms_like_it_with_itself": 1, "bond_lengths_ang": {"Rh": "2.66 to 2.78", "species C": [2.36], "species Mg": [2.73]}, "height_over_the_clean_face's_outermost_heavy_atom_ang": 0.2, "binding_energy_eV": {"r²SCAN": 306.93, "RPBE": 306.9, "PBEsol": 306.91}, "shifts": [{"from": "the substrate's own line", "eV": {"r²SCAN": -0.29, "RPBE": -0.32, "PBEsol": -0.31}, "initial-state_part_in_r²SCAN_eV": -0.43, "final-state_part_in_r²SCAN_eV": 0.14}], "in_r²SCAN": {"bader_charge_without_and_with_the_hole_e": [-0.08, -0.17], "correction_for_the_hole's_images_already_included_eV": 0.0}}, {"line": "Rh 3d5/2", "atom": "Rh8", "which_is": "surface Rh bonded to H and 9 Rh, and to C of the species", "atoms_like_it_with_itself": 1, "bond_lengths_ang": {"H": [1.93], "Rh": "2.64 to 2.75", "species C": [2.21]}, "height_over_the_clean_face's_outermost_heavy_atom_ang": 0.0, "binding_energy_eV": {"r²SCAN": 306.94, "RPBE": 306.92, "PBEsol": 306.92}, "shifts": [{"from": "the substrate's own line", "eV": {"r²SCAN": -0.28, "RPBE": -0.3, "PBEsol": -0.3}, "initial-state_part_in_r²SCAN_eV": -0.37, "final-state_part_in_r²SCAN_eV": 0.09}], "in_r²SCAN": {"bader_charge_without_and_with_the_hole_e": [-0.01, -0.12], "correction_for_the_hole's_images_already_included_eV": 0.0}}, {"line": "Rh 3d5/2", "atom": "Rh9", "which_is": "surface Rh bonded to 9 Rh, and to 2 C of the species", "atoms_like_it_with_itself": 2, "bond_lengths_ang": {"Rh": "2.65 to 2.78", "species C": [2.24, 2.51]}, "height_over_the_clean_face's_outermost_heavy_atom_ang": 0.2, "binding_energy_eV": {"r²SCAN": 306.97, "RPBE": 306.96, "PBEsol": 306.95}, "shifts": [{"from": "the substrate's own line", "eV": {"r²SCAN": -0.25, "RPBE": -0.26, "PBEsol": -0.27}, "initial-state_part_in_r²SCAN_eV": -0.39, "final-state_part_in_r²SCAN_eV": 0.14}], "in_r²SCAN": {"bader_charge_without_and_with_the_hole_e": [0.05, -0.06], "correction_for_the_hole's_images_already_included_eV": 0.0}}, {"line": "Rh 3d5/2", "atom": "Rh10", "which_is": "surface Rh bonded to 9 Rh, and to Mg of the species", "atoms_like_it_with_itself": 2, "bond_lengths_ang": {"Rh": "2.62 to 2.77", "species Mg": [2.61]}, "height_over_the_clean_face's_outermost_heavy_atom_ang": 0.0, "binding_energy_eV": {"r²SCAN": 306.73, "RPBE": 306.72, "PBEsol": 306.72}, "shifts": [{"from": "the substrate's own line", "eV": {"r²SCAN": -0.49, "RPBE": -0.5, "PBEsol": -0.5}, "initial-state_part_in_r²SCAN_eV": -0.59, "final-state_part_in_r²SCAN_eV": 0.1}], "in_r²SCAN": {"bader_charge_without_and_with_the_hole_e": [-0.29, -0.36], "range_of_the_like_atoms'_initial-state_shifts_from_this_one_eV": [0.0, 0.07], "correction_for_the_hole's_images_already_included_eV": 0.0}}], "agreement_of_the_functionals": {"shifts_whose_sign_they_agree_on": 10, "shifts_whose_sign_they_disagree_on": 0, "their_mean_span": "0.13 eV, or 21% of the shifts' mean size"}, "clean_face's_top_atoms'_binding_energies_in_r²SCAN_eV": ["Rh bonded to 9 Rh, 0.0 Å deep: 306.79", "Rh bonded to 12 Rh, 2.2 Å deep: 307.41"], "structure": {"about": "In Å, with z along the outward normal. The atoms with lines are numbered, and the rest of the species and the slab's nearest atoms follow.", "cell_ang": [[10.714, 0.0, 0.0], [-5.357, 9.279, 0.0], [0.0, 0.0, 22.0]], "atoms": ["Mg1 0.00 0.00 0.00", "C2 -1.32 -3.94 -0.27", "C3 -2.44 -3.09 0.11", "C4 0.10 2.46 0.31", "C5 -0.55 1.10 2.04", "C6 -1.88 -2.01 0.89", "Rh7 0.03 1.88 -1.98", "Rh8 -1.31 -5.15 -2.12", "Rh9 0.08 -2.79 -2.00", "Rh10 -1.35 -0.46 -2.19", "C 1.28 1.91 0.92", "C 0.88 1.06 1.95", "C -1.03 1.96 1.05", "H 2.30 2.12 0.62", "H 1.54 0.49 2.60", "H -1.15 0.56 2.76", "H -2.06 2.22 0.85", "H 0.09 3.44 -0.18", "C -0.51 -2.16 0.96", "C -0.10 -3.30 0.17", "H 0.17 -1.61 1.62", "H -2.47 -1.25 1.38", "H -3.43 -3.47 0.31", "H -1.41 -5.07 -0.20", "H 0.82 -3.84 0.36", "Rh -2.68 -2.76 -2.04", "Rh 1.35 4.18 -2.20", "Rh -1.32 4.19 -2.18", "Rh 0.03 0.31 -4.27", "Rh -2.64 0.30 -4.34", "Rh -1.30 -2.03 -4.29", "Rh -1.31 -6.65 -4.30", "Rh 1.42 -0.49 -2.17", "Rh -4.00 -0.46 -2.16", "Rh 2.72 -2.79 -2.17", "Rh -2.67 1.85 -2.16", "Rh -2.64 -7.45 -2.17", "Rh 0.03 -7.44 -2.17", "Rh -2.64 -4.33 -4.31", "Rh 0.03 -4.33 -4.31", "Rh 1.40 -5.13 -2.18", "Rh 1.35 -2.03 -4.29", "Rh -1.30 2.61 -4.30", "Rh 1.37 2.62 -4.31", "Rh 5.37 -2.79 -2.17"]}, "run_times": ["the ground state of a slab in VASP, in PBEsol and then RPBE and then r²SCAN (85 atoms): 1,908 s on 16 vCPUs (AMD EPYC).", "a core hole of a slab in VASP, in PBEsol and then RPBE and then r²SCAN, 10 runs (85 atoms): 1,437 to 3,044 s each on 16 vCPUs (AMD EPYC, Intel Xeon)."]}